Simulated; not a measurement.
{"formula": "Na3LiRu2O6", "space_group": "C2/m", "property": "electric field gradients and quadrupole couplings", "method": {"name": "r²SCAN", "program": "dft", "known_error": "In our tests on 74 crystals, none a known magnet or with a U, 83 quadrupole couplings lay typically 10% from the measured ones, but small ones can be far off, and in four salts with nearly degenerate d orbitals Fe's Mössbauer splittings were mostly 1.6 to 3 times too large."}, "notes": ["The gradients are for atoms at rest. Vzz is the tensor's principal value of largest size. A coupling is the size of eQVzz/h, for the isotope's tabulated quadrupole moment Q (Stone, IAEA, INDC(NDS)-0833, 2021). A site's number counts its element's sites in the structure's order.", "The gradients are those of the magnetic state, whose order, uneven filling of the orbitals or slight distortion can give a site a gradient or an asymmetry that the structure's symmetry forbids. Where it makes a site's atoms differ, the largest is given. An NQR line leaves out the hyperfine field of that order, which would split it.", "The remaining notes are on the crystal's structure and ground state.", "r²SCAN can choose the wrong magnetic order, or give one to a crystal that really has none."], "caution": "The crystal's structure or ground state is in some doubt; see the notes after the results.", "values": {"sites": {"Na1": {"Vzz_1e21_V_per_m2": -1.36, "asymmetry": 0.25, "Vzz_axis": "at 20° to its shortest bond (to O)", "isotope": "23Na", "quadrupole_coupling_size_MHz": 3.43, "highest_NQR_line_MHz": 1.73}, "Na2": {"Vzz_1e21_V_per_m2": -1.11, "asymmetry": 0.3, "Vzz_axis": "at 38° to its shortest bond (to O)", "isotope": "23Na", "quadrupole_coupling_size_MHz": 2.79, "highest_NQR_line_MHz": 1.42}, "Li": {"Vzz_1e21_V_per_m2": 0.061, "asymmetry": 0.15, "isotope": "7Li", "quadrupole_coupling_size_MHz": 0.059, "highest_NQR_line_MHz": 0.03}, "Ru": {"Vzz_1e21_V_per_m2": 10.0, "asymmetry": 0.04, "isotope": "101Ru", "quadrupole_coupling_size_MHz": 111, "highest_NQR_line_MHz": 33.4}, "O1": {"Vzz_1e21_V_per_m2": -5.57, "asymmetry": 0.52, "isotope": "17O", "quadrupole_coupling_size_MHz": 3.45, "highest_NQR_line_MHz": 0.986}, "O2": {"Vzz_1e21_V_per_m2": -5.48, "asymmetry": 0.53, "isotope": "17O", "quadrupole_coupling_size_MHz": 3.39, "highest_NQR_line_MHz": 0.97}}}, "structure": {"cell": {"a": 5.339, "b": 9.101, "c": 5.534, "beta": 108.8}, "sites": [["Na", "2a", 0, 0, 0], ["Na", "4g", 0, 0.3403, 0], ["Li", "2d", 0, 0.5, 0.5], ["Ru", "4h", 0, 0.1683, 0.5], ["O", "4i", 0.215, 0, 0.7034], ["O", "8j", 0.2416, 0.3223, 0.7045]], "relaxed_in": "r²SCAN", "starting_structure": "a calculated one from the Open Quantum Materials Database"}, "ground_state": {"method": "r²SCAN", "program": "dft", "energy_above_hull_meV_per_atom": 0, "magnetic_order": "antiferromagnetic"}, "notes_on_the_results": {"notes": ["The remaining notes are on the crystal's structure and ground state.", "In its magnetic order, a distortion strains the crystal by up to 1.4% and shifts atoms by up to 0.04 Å, which is averaged out in the structure that is given.", "Without a U, the gap in r²SCAN of a compound with moments on an open d shell can be several times too narrow.", "The ground state leaves out spin–orbit coupling, which is strong on Ru, and can change or remove the moments, and with them the order and any gap."]}, "run_times": {"this_property": ["r²SCAN single point with electric field gradients (24 atoms, 144 k-points, spin-polarised): 19 s on 16 vCPUs (AMD EPYC)."]}}